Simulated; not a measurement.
{"formula": "Ba2SrSeO6", "space_group": "Fm-3m", "property": "point defect", "of": {"defect": "Ho on Sr's site"}, "method": {"name": "r²SCAN supercell at one k-point, searched from several starting structures in PBEsol, relaxed in VASP, given its energies by single points in our DFT code, corrected for its size, and set against HSE06's band edges, with the 4f electrons of Ho held in the core, as many as Ho³⁺ has", "program": "VASP 6.6.1 for the supercells' structures, with our DFT code for their energies, our DFT code for the band edges and the permittivity, and pydefect 0.10.1 for the correction", "known_error": "This sort of defect wasn't checked systematically, but donors' levels deeper than 0.1 eV were 0.4 eV from measured ones on average, and anion vacancies' 0.6 eV; any level at which the 4f shell of Ho gains or loses an electron is missing, and so is any charge that needs one; formation energies were 0.5 eV off for Schottky and Frenkel pairs, nearly all in halides, and a like calculation of neutral oxygen vacancies was 0.8 eV off. All those tests but the oxygen vacancies' had VASP's energies for the supercells, and not our DFT code's. The cells weren't relaxed again in our DFT code, which would usually change the energies only slightly."}, "notes": ["Charges from +1 to −1 were calculated, in a supercell of 60 atoms whose images lie 10.3 Å apart. There, at one mean-value k-point, away from Γ, VASP relaxed ten defect structures with PBEsol, and then, with r²SCAN, the best at each charge that the defect held. A relaxation stops, often at its first step in the second functional, once it is predicted to gain under 4 meV more in the first or 8 meV in the second, and that gain is counted. One that runs out of steps may have up to 50 meV left. The size correction (after Kumagai and Oba) uses a static permittivity of 16.8.", "The 4f electrons of Ho are held in the core, so any band edge, level or trapping that they would bring is left out.", "This Ho has its usual valence at a charge of +1, so at −1 the last electrons may be trapped on the host's atoms beside it. Only the nearest neighbours are listed, so longer bonds may be left out. HSE06 often makes so wide a gap too narrow, by a few tenths of an eV or, in the widest, by over 2 eV, so levels may lie further from one edge or both than is given, and one just inside the true gap may be missed. The edges' error also passes into the formation energies of charged states, and of those with a shallow or localised carrier.", "The remaining notes are on the crystal's structure and ground state.", "The gap in r²SCAN is typically 20 to 30% too narrow, by our tests."], "caution": "Some of these results are doubtful; see the notes after them.", "values": {"host_band_gap_eV": 4.57, "stable_charges": null, "transition_levels": [{"charges": "+1/0", "above_valence_band_eV": null, "below_conduction_band_eV": null}], "formation_energy_with_fermi_level_at_valence_band_top_eV": {"+1": -1.58, "0": null}, "formation_energy_with_fermi_level_in_mid_gap_eV": 0.7, "growth_for_these_energies": {"favours_the_defect": "most", "chemical_potentials_from_elements_at_0_K_eV": {"Ho": -8.35, "Sr": -5.13}, "in_equilibrium_with": ["O₂ gas at 1000 K and 1 bar", "solid BaO from the Materials Project", "solid Ba₃Ho₄O₉ from our own calculations", "solid BaSeO₃ from the Materials Project"]}}, "structure": {"cell": {"a": 8.379}, "sites": [["Ba", "8c", 0.25, 0.25, 0.25], ["Sr", "4a", 0, 0, 0], ["Se", "4b", 0.5, 0.5, 0.5], ["O", "24e", 0.2838, 0, 0]], "relaxed_in": "r²SCAN", "starting_structure": "a calculated one from the Materials Project"}, "ground_state": {"method": "r²SCAN", "program": "our DFT code", "energy_above_hull_meV_per_atom": 0, "magnetic_order": "none"}, "notes_on_the_results": {"notes": ["Aligned by the mean electrostatic potential, HSE06's valence-band top lies 0.82 eV below r²SCAN's, and its conduction-band bottom 0.38 eV above r²SCAN's, whose gap is 3.37 eV with the supercell's settings. Unless it is said below, a deep level stays put while those edges move, so its depth changes by that edge's shift.", "The formation energies and levels are from single points in our DFT code with r²SCAN, at the same k-point, on the structures that VASP relaxed: the perfect cell's and the defect's at charges of +1, 0 and −1. The elements' energies are our DFT code's too, as the chemical potentials are. The structures, the spins, the orbitals that decide which states count and the trapped electron's binding are VASP's. So are r²SCAN's own gap and band edges above. Our DFT code holds the 4f electrons of Ho in the core too, with an f projector that was set by agreement with VASP.", "The level (+1/0) isn't settled: at a charge of 0, the search for a trapped electron found only one that has at most a quarter of its orbital on any one atom, and whose depth this method can't give. Such a carrier can still be a small polaron that one atom shares with its neighbours. By r²SCAN or r²SCAN+rVV10, with the self-interaction taken out, most that we examined had over two thirds of their orbital on seven atoms.", "At a charge of +1, it has 6 O at 2.25 Å, where Sr had 6 O at 2.38 Å. At a charge of −1, it has 6 O at 2.03 to 2.26 Å, where Sr had 6 O at 2.38 Å.", "These further numbers aren't settled. A state at a charge of 0 isn't counted, since a carrier might trap itself more deeply. If it is counted, then by r²SCAN's own states, at +1, 0 and −1, the metastable (+1/0) lies 1.00 eV below the conduction-band bottom. At a charge of 0 the search for a trapped electron found one that is bound by 1.46 eV, but only 24% of it lies on its leading atom. The distortion that traps the electron costs 1.43 eV, so that its light would peak at 1.68 eV.", "At a charge of −1, but for the move of the conduction-band bottom to HSE06's, electrons are bound hardly more deeply than in the perfect crystal, if at all, and may lie on the host. So that charge isn't counted. Whether a charge more negative than 0 is stable isn't known, since that turns on an energy that this method can't give.", "These numbers aren't settled, and are only for information. The charges that came out stable are +1 and −1. With the Fermi level at the valence-band top, the formation energy came out at 2.96 eV or less at a charge of 0 and 5.12 eV at −1. A bound isn't a run's energy, but that of the next charge with a weakly bound carrier added. Counted from the valence-band top, the runs put the level (+1/−1) at 3.35 eV.", "O₂ is taken as no richer than at 1000 K and 1 bar, and all else is at 0 K. With the Fermi level less than 1.58 eV above the valence-band top its energy is below zero, so it would form until it had pushed the Fermi level back."]}, "run_times": {"this_property": ["Our DFT code, r²SCAN single point, 2 runs: 4 s (10 atoms, 4×4×4 k-mesh) and 13 s (60 atoms, 1 k-point) on 4 vCPUs.", "Our DFT code, r²SCAN single point, 3 runs (60 atoms, 1 k-point): from 25 s to 41 s (both of those: charged cell) on 16 vCPUs (Intel Xeon), summing to 1.7 min.", "Our DFT code, HSE06 single point with band energies (10 atoms, 4×4×4 k-mesh, bands at 1 k-point): 20 s on 16 vCPUs (Intel Xeon).", "Our DFT code, r²SCAN single point with band energies (10 atoms, 5×5×5 k-mesh, bands at 4 k-points): 9 s on 4 vCPUs (Intel Xeon).", "Our DFT code, r²SCAN DFPT Γ-point phonons, permittivity and Born charges with their ground state (10 atoms, 4×4×4 k-mesh, further k-points of its own for the field's response): 54 s on 4 vCPUs (Intel Xeon Platinum 8488C).", "pydefect, finite-size charge corrections, 13 runs: 1 to 2 s each on 4 vCPUs (AMD EPYC), summing to 23 s.", "Its runs, timed or not, include those on the perfect crystal, and any on an element, but not those behind its hull of competing phases."]}}